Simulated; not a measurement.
{"formula": "CuAl5Se8", "space_group": "C2", "property": "dielectric response", "method": {"name": "r²SCAN perturbation theory, at 0 K", "program": "dft", "known_error": "In our tests against measurements, in r²SCAN, electronic permittivities over 5, in transition metals' compounds, were typically 16% too high (12 crystals), and static ones under 20 in those compounds were 13% off (10, mostly measured at room temperature)."}, "notes": ["Our six compounds of Cu had electronic permittivities 15 to 38% too high.", "The indices and the reflectance, at normal incidence, hold well below the gap and above the vibrations, and the polarisability is by Clausius and Mossotti's relation. A single permittivity is a mean over directions, and the single index and the reflectance follow from the mean electronic permittivity. The principal indices are listed lowest first, and the birefringence is their spread.", "Tensors have x along a and y in the plane of a and b, and a Born tensor is that of the atom at its site's listed position, with a row for each direction of the field. An element's sites are numbered in the structure's order.", "The listed frequencies are harmonic, at Γ and transverse, with each degenerate set given once. Stability away from Γ wasn't calculated.", "The static permittivity is for a cell that keeps its shape, so it leaves out any part from a piezoelectric strain.", "The remaining notes are on the crystal's structure and ground state.", "r²SCAN puts Cu's and Ag's filled d levels too high, so such a compound's gap is typically 0.6 to 1.1 eV too narrow, and can close."], "caution": "Some of these results are doubtful; see the notes after them.", "structure": {"cell": {"a": 7.825, "b": 10.919, "c": 7.829, "beta": 90.22}, "sites": [["Cu", "2a", 0, 0, 0], ["Al", "2a", 0, 0.5138, 0], ["Al", "2b", 0, 0.502, 0.5], ["Al", "2b", 0, 0.9884, 0.5], ["Al", "4c", 0.2379, 0.7514, 0.2439], ["Se", "4c", 0.0023, 0.3729, 0.2481], ["Se", "4c", 0.0131, 0.8698, 0.7503], ["Se", "4c", 0.2462, 0.1287, 0.4942], ["Se", "4c", 0.2479, 0.1322, 0.0074]], "relaxed_in": "r²SCAN", "starting_structure": "a guess, made by putting other elements into another crystal's structure, and relaxing or resizing it with learned potentials"}, "values": {"static_permittivity": 8.37, "electronic_permittivity": 5.91, "ionic_permittivity": 2.46, "refractive_index": 2.43, "principal_refractive_indices": [2.424, 2.432, 2.435], "birefringence": 0.012, "reflectance_below_the_gap": 0.174, "electronic_polarisability_Å3_per_formula_unit": 49.6, "static_permittivity_tensor": [[8.16, 0, 0], [0, 8.76, 0], [0, 0, 8.19]], "electronic_permittivity_tensor": [[5.91, 0, 0.01], [0, 5.93, 0], [0.01, 0, 5.88]], "born_charges_e": [{"site": "Cu", "mean": 0.76, "tensor": [[0.8, 0, -0.06], [0, 0.67, 0], [0.02, 0, 0.79]]}, {"site": "Al1", "mean": 2.51, "tensor": [[2.64, 0, -0.41], [0, 2.28, 0], [0.42, 0, 2.62]]}, {"site": "Al2", "mean": 2.51, "tensor": [[2.68, 0, 0.42], [0, 2.11, 0], [-0.43, 0, 2.73]]}, {"site": "Al3", "mean": 2.52, "tensor": [[2.64, 0, -0.48], [0, 2.3, 0], [0.46, 0, 2.63]]}, {"site": "Al4", "mean": 2.52, "tensor": [[2.24, 0.04, 0.09], [-0.02, 3.09, 0.02], [-0.06, 0.1, 2.25]]}, {"site": "Se1", "mean": -1.71, "tensor": [[-1.26, -0.66, -0.02], [-0.57, -1.7, 0.06], [0, 0.04, -2.19]]}, {"site": "Se2", "mean": -1.62, "tensor": [[-1.4, -0.47, 0.31], [-0.52, -1.69, 0.3], [0.12, 0.41, -1.77]]}, {"site": "Se3", "mean": -1.75, "tensor": [[-2.19, -0.01, -0.08], [-0.06, -1.77, -0.59], [-0.04, -0.67, -1.29]]}, {"site": "Se4", "mean": -1.59, "tensor": [[-1.78, 0.46, -0.03], [0.33, -1.62, 0.5], [-0.26, 0.44, -1.38]]}], "infrared_active_frequencies_cm-1": [57, 60, 66, 70, 79, 80, 92, 95, 101, 111, 120, 121, 130, 138, 138, 145, 170, 170, 171, 184, 194, 199, 206, 211, 282, 289, 298, 304, 324, 336, 342, 351, 367, 371, 382, 391, 396, 399, 405], "permittivity_that_each_adds": [0.04, 0.02, 0.03, 0.0, 0.0, 0.01, 0.05, 0.04, 0.0, 0.01, 0.0, 0.01, 0.01, 0.13, 0.01, 0.0, 0.03, 0.03, 0.0, 0.02, 0.01, 0.01, 0.01, 0.0, 0.23, 0.12, 0.51, 0.31, 0.05, 0.17, 0.0, 0.01, 0.14, 0.07, 0.01, 0.11, 0.12, 0.03, 0.12], "other_optical_frequencies_cm-1": [], "highest_polar_longitudinal_frequency_cm-1": 426}, "ground_state": {"method": "r²SCAN", "program": "dft", "energy_above_hull_meV_per_atom": 0, "magnetic_order": "none"}, "notes_on_the_results": {"notes": ["The k-mesh may be coarse for the vibrations. It wasn't refined further, since a small error in their forces would change the static permittivity by under 4%.", "Of the 2.46 that the ions add to the mean permittivity, 0.51 comes from the vibration at 298 cm⁻¹ (kinetic energy 75% Al and 25% Se), 0.31 from that at 304 cm⁻¹ (76% Al and 24% Se) and 0.23 from that at 282 cm⁻¹ (77% Al and 23% Se). The lowest vibration that adds 0.1 or more is at 138 cm⁻¹ (87% Se and 11% Al), and adds 0.13. The polar vibrations' mean frequency, weighted by what each adds and taken over inverse squares, is 237 cm⁻¹. That leaves out those under 92 cm⁻¹, which together add only 0.10.", "The lowest optical vibration's kinetic energy is 68% Se, 16% Cu and 16% Al, and the highest one's 87% Al and 13% Se."]}, "run_times": {"this_property": ["r²SCAN DFPT Γ-point phonons, permittivity and Born charges with their ground state (14 atoms, 48 k-points, further k-points of its own for the field's response): 2.6 min on 16 vCPUs (Intel Xeon)."]}}